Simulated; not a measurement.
{"subject": "A step of wet etching: the Y–O bond of Y(OH)₂(H₂O)–OY(OH)₂(H₂O), attacked in water by HF₂⁻, with 3 further water molecules", "context": "The cluster is a free molecule that stands for one site of Y₂O₃, with no lattice to hold it. A metal starts with at most four neighbours here, fewer than it has in many solids, and so may react far more easily than its film. Its levels include its uptake of water, which is taken to be fast, so they aren't like for like with a nonmetal's. It can take up only the case's own few waters, which it shares with any second metal, so it may still have too few. The etchant is met in buffered and dilute HF. Clusters and etchants are crossed systematically, so this needn't be a workable etch, and one step's rate isn't a film's etch rate.", "cluster_smiles": "[OH][Y]([OH])(<-[OH2])[O:2][Y:1]([OH])([OH])<-[OH2]", "etchant_smiles": "[F-:3].F", "numbered_atoms": "1 is the centre, 2 leaves it, and 3 or an atom like it attacks. Protons on N, O, S and halogens are free to move, so the names are of the starting forms.", "total_charge": -1, "method": {"search": "A learned potential (OrbMol-v2), with a correction for the solvent that we fitted to DFT, searched at random for the complexes, intermediates and saddles, with protons passing directly or by way of the other molecules. It kept only paths on which the named etchant breaks the named bond, though a water may bind the centre too, and which leave the cluster's other bonds whole. So an attack by another of the molecules, on another bond or on a capping group may be faster. It also left out structures with a further bridge to a metal, which can be much lower. Most of that search ran on a quicker network that we taught to copy the potential, which then refined the lowest. A second search tried more of the waters on each metal, and other ways of sharing them and their protons, at the minima and saddles of the likelier paths, and a third did so again at those that then seemed to decide the barrier. DFT converged those that seemed clearly lower, and ωB97M-V chose among them. B3LYP-D4 binds each of a metal's ligands about 10 kJ/mol more weakly than ωB97M-V. That, and its liking for H₃O⁺, were then allowed for in choosing those forms, the paths and the side wells. All structures are closed shells, so no path by way of radicals, or of the solid's own electrons and holes, was searched.", "structures_and_vibrations": "B3LYP-D4 in PySCF, in a C-PCM continuum of water with SMD's radii (but at least 2 Å for metals), then converged the lowest candidates, followed each saddle downhill to both its ends by relaxations in short steps, and gave the vibrations, by differences of its forces. Its basis is def2-SVP on H to F, and def2-TZVP on heavier atoms without the main groups' f functions, with diffuse functions on N, chalcogens and halogens. Every structure, vibration and energy here is from DFT or beyond. ", "energies": "Final energies are single points by PySCF, in the def2-TZVPD basis with density fitting, in SMD's continuum of water at 25 °C, with SMD18's radii for Br and I and at least 2 Å for each metal. Elements past Kr have def2's scalar-relativistic core potentials, and there is no other relativity, no spin–orbit coupling and no counterpoise correction. The second continuum is C-PCM, with 1.2 times the van der Waals radii (1.32 Å for H, and at least 2.4 Å for metals) and no surface tensions. The values in a vacuum are on the same structures. There most ions with two or more negative charges don't bind their last electrons, which only the basis holds in. CCSD(T) is a composite estimate of its basis limit in a vacuum, with ωB97M-V's solvation energy added: Hartree–Fock in quadruple zeta, MP2's correlation extrapolated from triple and quadruple zeta (both by PySCF), and Psi4's DLPNO-CCSD(T) less its local MP2 in triple zeta, with its normal cut-offs, but for a tight one on pairs and looser ones on triples. The bases are jun-cc-pV(n+d)Z for H, B to F and Al to Cl, cc-pwCVnZ for the d block, and aug-cc-pwCVnZ less its highest diffuse shell for the heavier p block, with core potentials from Cu on. The d block's outer cores and the heavier p block's d shells are correlated, and other cores are frozen. On 14 small reactions of ours, the local approximation was 0.014 eV (0.6% of their mean size) from canonical CCSD(T) on average, and at most 0.04 eV (3%), and bound every complex a little too weakly.", "charges_and_bond_orders": "Charges, Wiberg's bond orders (both in intrinsic atomic orbitals) and frontier levels are ωB97M-V's in SMD. Atoms are numbered by their lines in that point's own structure, and angles are in degrees.", "free_energies": "A free energy adds to each method's energy the zero-point and thermal terms of a rigid rotor and harmonic oscillator, with Grimme's free-rotor entropy for soft modes, at 1 mol/L. Each state is the lowest arrangement that was found for it, with no symmetry number or entropy of conformers, so values are for one bond. Changes of conformer and of hydrogen bonds, the moves of protons away from an intermediate's centre or within the reactants' and products' complexes, and a metal's uptake of water are all taken to be fast.", "barriers_and_rates": "The barrier is the largest rise in free energy along the path, from the separate reactants, their complex, or any intermediate that is reached before that rise's top. B3LYP-D4, with estimated thermal terms, judges which minima off the path are so reached. But where such a minimum seemed deep enough to raise the barrier, and its way in lay within about 30 kJ/mol of that top, ωB97M-V at 25 °C settles it for all methods. Every method's barrier is along the path that is lowest by ωB97M-V, which needn't be its own lowest. Rates are Eyring's, with no tunnelling or recrossing. The continuum is that of pure water at 25 °C at every temperature, which is a rough stand-in for a hot or concentrated bath, and its own entropy is counted in the energy. Bringing molecules together costs a gas's entropy here, so a barrier from the separate reactants probably grows too fast with temperature, by roughly 15 kJ/mol in 100 K, and these rates give no reliable activation energy."}, "known_errors": "These calculations missed their check against measurements, in every method. On 31 measured rates of molecules in water, ωB97M-V's barriers are 13 kJ/mol (17%) off on average, which is over a hundredfold in rate. It orders 49 of 53 clearly different pairs of molecules' rates rightly, but its differences are about as far off as the measured ones are large. Against 19 etch rates of Si, Ge and their compounds, each taken as one site's barrier, it's 27 kJ/mol (30%) off, and orders only 16 of 21 clear pairs rightly, so it doesn't predict selectivities. Its 22 activation energies are 30 kJ/mol (51%) too low on average. No molecule tested an oxidation, fluoride's attack on Si, or any bond of Si or Ge but Si–O, and nothing tested HfO₂, ZrO₂, a low-k film or any III–V compound but AlN. For metals, ωB97M-V's barriers are 15 kJ/mol (29%) too low on average for eight exchanges on dissolved Al and Ga. Against nine etch rates of metals' oxides they are 44 (54%) too low, and order only 8 of 14 clear pairs rightly. In our own tests, three new searches in place of the one, with an earlier and less thorough way of following them up, moved 102 barriers by 4 kJ/mol (6%) on average, 13 of them by over 10, and by at most 26. Converging and vibrating the structures again in a triple-zeta basis on every atom moved 21 smaller cases' barriers by 1.2 kJ/mol (1.4%) on average, and by at most 4. The forces leave out the grid's response. Adding it, on a finer grid, moved 34 structures' free energies by 0.3 kJ/mol on average (0.4% of a typical barrier), and by at most 3.", "separate_reactants": {"about": "The zero of every level is the cluster alone at 1 mol/L, and the etchant together with its waters at 1 mol/L, each in the continuum. The cluster's form has OH(Y) and OH(Y)(Y) in place of the named form's O(Y)(Y) and OH₂(Y), since none was found that is clearly lower by ωB97M-V. Its metal has taken up no more water there, so the other levels include any that it then binds. The etchant's waters are arranged as in a further search, for forms with fewer hydrogen bonds, whose softer vibrations lower the free energy. ", "cluster": {"centre": "Y6", "centre's_charge": 1.62, "centre's_neighbours": [{"atoms": "Y6–O5", "group": "OH(Y), which leaves", "length_ang": 2.226, "bond_order": 0.5, "charge": -0.84, "hydrogen_bonds_accepted": 0}, {"atoms": "Y6–O7", "group": "OH", "length_ang": 2.124, "bond_order": 0.77, "charge": -0.94, "hydrogen_bonds_accepted": 0, "angle_from_the_leaving_atom": 111}, {"atoms": "Y6–O8", "group": "OH₂", "length_ang": 2.311, "bond_order": 0.38, "charge": -0.75, "hydrogen_bonds_accepted": 0, "angle_from_the_leaving_atom": 98}, {"atoms": "Y6–O9", "group": "OH", "length_ang": 2.131, "bond_order": 0.74, "charge": -0.95, "hydrogen_bonds_accepted": 0, "angle_from_the_leaving_atom": 109}], "highest_filled_eV": -10.393, "lowest_empty_eV": 0.466, "imaginary_modes_counted_as_real_per_cm": ["24i"]}, "etchant_with_its_waters": {"molecules": "HF₂⁻ + 3 H₂O", "highest_filled_eV": -11.33, "imaginary_modes_counted_as_real_per_cm": ["52i"]}}, "mechanism": "binding first: the metal takes a new group, beside its waters or in place of one, and the bond breaks afterwards", "lowest_path_found": [{"point": "the reactants' complex", "molecules": "Y₂H₁₅O₁₀⁺ + 2 F⁻", "free_energy_at_25_C_kJ_per_mol": {"ωB97M-V": -68.8, "PBE0-D3(BJ)": -53.9, "r²SCAN-D4": -76.7, "LC-ωPBE-D3(BJ)": -58.7, "ωB97M-V in C-PCM": -123.4}, "energy_without_thermal_terms_by_ωB97M-V_kJ_per_mol": -188.0, "centre": "Y6", "centre's_charge": 1.38, "centre's_neighbours": [{"atoms": "Y6–O5", "group": "OH(Y), which leaves", "length_ang": 2.329, "bond_order": 0.38, "charge": -0.86, "hydrogen_bonds_accepted": 0}, {"atoms": "Y6–O7", "group": "OH₂", "length_ang": 2.367, "bond_order": 0.34, "charge": -0.76, "hydrogen_bonds_accepted": 0, "angle_from_the_leaving_atom": 90}, {"atoms": "Y6–O8", "group": "OH", "length_ang": 2.131, "bond_order": 0.8, "charge": -0.91, "hydrogen_bonds_accepted": 0, "angle_from_the_leaving_atom": 169}, {"atoms": "Y6–O9", "group": "OH₂", "length_ang": 2.411, "bond_order": 0.31, "charge": -0.75, "hydrogen_bonds_accepted": 0, "angle_from_the_leaving_atom": 77}, {"atoms": "Y6–O12", "group": "OH₂", "length_ang": 2.454, "bond_order": 0.28, "charge": -0.78, "hydrogen_bonds_accepted": 0, "angle_from_the_leaving_atom": 80}, {"atoms": "Y6–O13", "group": "OH", "length_ang": 2.218, "bond_order": 0.57, "charge": -0.88, "hydrogen_bonds_accepted": 1, "angle_from_the_leaving_atom": 84}]}, {"point": "saddle 1", "what": "Between the two ends of its descents, Y6–F11 forms.", "unstable_mode_per_cm": "107i", "that_mode_mostly_changes": ["Y6–F11"], "free_energy_at_25_C_kJ_per_mol": {"ωB97M-V": -55.8, "PBE0-D3(BJ)": -38.3, "r²SCAN-D4": -62.3, "LC-ωPBE-D3(BJ)": -45.4, "ωB97M-V in C-PCM": -117.0}, "energy_without_thermal_terms_by_ωB97M-V_kJ_per_mol": -171.1, "centre": "Y6", "centre's_charge": 1.39, "centre's_neighbours": [{"atoms": "Y6–O5", "group": "OH(Y), which leaves", "length_ang": 2.255, "bond_order": 0.49, "charge": -0.83, "hydrogen_bonds_accepted": 0}, {"atoms": "Y6–O7", "group": "OH₂", "length_ang": 2.43, "bond_order": 0.29, "charge": -0.76, "hydrogen_bonds_accepted": 0, "angle_from_the_leaving_atom": 161}, {"atoms": "Y6–O8", "group": "OH", "length_ang": 2.111, "bond_order": 0.83, "charge": -0.89, "hydrogen_bonds_accepted": 0, "angle_from_the_leaving_atom": 101}, {"atoms": "Y6–O9", "group": "OH₂", "length_ang": 2.412, "bond_order": 0.29, "charge": -0.77, "hydrogen_bonds_accepted": 0, "angle_from_the_leaving_atom": 89}, {"atoms": "Y6–F11", "group": "F", "length_ang": 2.996, "bond_order": 0.1, "charge": -0.74, "hydrogen_bonds_accepted": 2, "angle_from_the_leaving_atom": 141}, {"atoms": "Y6–O12", "group": "OH₂", "length_ang": 2.393, "bond_order": 0.31, "charge": -0.78, "hydrogen_bonds_accepted": 0, "angle_from_the_leaving_atom": 86}, {"atoms": "Y6–O13", "group": "OH₂", "length_ang": 2.349, "bond_order": 0.36, "charge": -0.73, "hydrogen_bonds_accepted": 0, "angle_from_the_leaving_atom": 82}]}, {"point": "intermediate 1", "what": "an intermediate with the bond whole, and a new group other than water on the metal", "molecules": "Y₂H₁₅O₁₀F + F⁻", "free_energy_at_25_C_kJ_per_mol": {"ωB97M-V": -112.6, "PBE0-D3(BJ)": -87.8, "r²SCAN-D4": -113.5, "LC-ωPBE-D3(BJ)": -99.7, "ωB97M-V in C-PCM": -181.2}, "energy_without_thermal_terms_by_ωB97M-V_kJ_per_mol": -216.6, "centre": "Y6", "centre's_charge": 1.42, "centre's_neighbours": [{"atoms": "Y6–O5", "group": "OH(Y), which leaves", "length_ang": 2.282, "bond_order": 0.43, "charge": -0.86, "hydrogen_bonds_accepted": 0}, {"atoms": "Y6–O7", "group": "OH", "length_ang": 2.178, "bond_order": 0.69, "charge": -0.96, "hydrogen_bonds_accepted": 0, "angle_from_the_leaving_atom": 93}, {"atoms": "Y6–O8", "group": "OH₂", "length_ang": 2.354, "bond_order": 0.36, "charge": -0.74, "hydrogen_bonds_accepted": 0, "angle_from_the_leaving_atom": 81}, {"atoms": "Y6–O9", "group": "OH₂", "length_ang": 2.432, "bond_order": 0.29, "charge": -0.78, "hydrogen_bonds_accepted": 0, "angle_from_the_leaving_atom": 86}, {"atoms": "Y6–F10", "group": "F", "length_ang": 2.146, "bond_order": 0.57, "charge": -0.67, "hydrogen_bonds_accepted": 0, "angle_from_the_leaving_atom": 168}, {"atoms": "Y6–O14", "group": "OH₂", "length_ang": 2.407, "bond_order": 0.31, "charge": -0.74, "hydrogen_bonds_accepted": 0, "angle_from_the_leaving_atom": 88}]}, {"point": "saddle 2", "what": "Between the two ends of its descents, Y6–F11 forms.", "unstable_mode_per_cm": "96i", "that_mode_mostly_changes": ["Y6–F11"], "free_energy_at_25_C_kJ_per_mol": {"ωB97M-V": -88.0, "PBE0-D3(BJ)": -60.9, "r²SCAN-D4": -90.5, "LC-ωPBE-D3(BJ)": -74.0, "ωB97M-V in C-PCM": -156.7}, "energy_without_thermal_terms_by_ωB97M-V_kJ_per_mol": -193.6, "centre": "Y6", "centre's_charge": 1.4, "centre's_neighbours": [{"atoms": "Y6–O5", "group": "OH(Y), which leaves", "length_ang": 2.287, "bond_order": 0.43, "charge": -0.86, "hydrogen_bonds_accepted": 0}, {"atoms": "Y6–O7", "group": "OH", "length_ang": 2.19, "bond_order": 0.66, "charge": -0.98, "hydrogen_bonds_accepted": 0, "angle_from_the_leaving_atom": 87}, {"atoms": "Y6–O8", "group": "OH₂", "length_ang": 2.385, "bond_order": 0.34, "charge": -0.73, "hydrogen_bonds_accepted": 0, "angle_from_the_leaving_atom": 75}, {"atoms": "Y6–O9", "group": "OH₂", "length_ang": 2.397, "bond_order": 0.31, "charge": -0.76, "hydrogen_bonds_accepted": 0, "angle_from_the_leaving_atom": 96}, {"atoms": "Y6–F10", "group": "F", "length_ang": 2.143, "bond_order": 0.57, "charge": -0.67, "hydrogen_bonds_accepted": 0, "angle_from_the_leaving_atom": 152}, {"atoms": "Y6–F11", "group": "F", "length_ang": 3.059, "bond_order": 0.09, "charge": -0.71, "hydrogen_bonds_accepted": 2, "angle_from_the_leaving_atom": 69}, {"atoms": "Y6–O13", "group": "OH₂", "length_ang": 2.433, "bond_order": 0.28, "charge": -0.76, "hydrogen_bonds_accepted": 0, "angle_from_the_leaving_atom": 121}]}, {"point": "intermediate 2", "what": "an intermediate with the bond whole, and a new group other than water on the metal", "molecules": "Y₂H₁₃O₉F₂⁻ + H₂O", "free_energy_at_25_C_kJ_per_mol": {"ωB97M-V": -131.8, "PBE0-D3(BJ)": -106.3, "r²SCAN-D4": -131.7, "LC-ωPBE-D3(BJ)": -118.1, "ωB97M-V in C-PCM": -214.1}, "energy_without_thermal_terms_by_ωB97M-V_kJ_per_mol": -236.9, "centre": "Y6", "centre's_charge": 1.41, "centre's_neighbours": [{"atoms": "Y6–O5", "group": "OH(Y), which leaves", "length_ang": 2.31, "bond_order": 0.4, "charge": -0.86, "hydrogen_bonds_accepted": 0}, {"atoms": "Y6–O7", "group": "OH", "length_ang": 2.225, "bond_order": 0.57, "charge": -0.93, "hydrogen_bonds_accepted": 1, "angle_from_the_leaving_atom": 86}, {"atoms": "Y6–O8", "group": "OH₂", "length_ang": 2.427, "bond_order": 0.29, "charge": -0.76, "hydrogen_bonds_accepted": 0, "angle_from_the_leaving_atom": 81}, {"atoms": "Y6–O9", "group": "OH₂", "length_ang": 2.428, "bond_order": 0.28, "charge": -0.76, "hydrogen_bonds_accepted": 0, "angle_from_the_leaving_atom": 92}, {"atoms": "Y6–F10", "group": "F", "length_ang": 2.157, "bond_order": 0.55, "charge": -0.68, "hydrogen_bonds_accepted": 0, "angle_from_the_leaving_atom": 173}, {"atoms": "Y6–F11", "group": "F", "length_ang": 2.141, "bond_order": 0.57, "charge": -0.67, "hydrogen_bonds_accepted": 0, "angle_from_the_leaving_atom": 92}]}, {"point": "saddle 3", "what": "Between the two ends of its descents, Y6–O5 breaks.", "unstable_mode_per_cm": "49i", "that_mode_mostly_changes": ["O5–Y6"], "free_energy_at_25_C_kJ_per_mol": {"ωB97M-V": -91.7, "PBE0-D3(BJ)": -75.8, "r²SCAN-D4": -99.9, "LC-ωPBE-D3(BJ)": -82.7, "ωB97M-V in C-PCM": -154.6}, "energy_without_thermal_terms_by_ωB97M-V_kJ_per_mol": -192.3, "centre": "Y6", "centre's_charge": 1.5, "centre's_neighbours": [{"atoms": "Y6–O5", "group": "OH(Y), which leaves", "length_ang": 3.221, "bond_order": 0.07, "charge": -0.85, "hydrogen_bonds_accepted": 1}, {"atoms": "Y6–O7", "group": "OH₂", "length_ang": 2.402, "bond_order": 0.3, "charge": -0.78, "hydrogen_bonds_accepted": 0, "angle_from_the_leaving_atom": 50}, {"atoms": "Y6–O8", "group": "OH", "length_ang": 2.25, "bond_order": 0.49, "charge": -0.92, "hydrogen_bonds_accepted": 1, "angle_from_the_leaving_atom": 83}, {"atoms": "Y6–O9", "group": "OH", "length_ang": 2.219, "bond_order": 0.54, "charge": -0.91, "hydrogen_bonds_accepted": 1, "angle_from_the_leaving_atom": 94}, {"atoms": "Y6–F10", "group": "F", "length_ang": 2.104, "bond_order": 0.63, "charge": -0.64, "hydrogen_bonds_accepted": 0, "angle_from_the_leaving_atom": 158}, {"atoms": "Y6–F11", "group": "F", "length_ang": 2.166, "bond_order": 0.5, "charge": -0.64, "hydrogen_bonds_accepted": 1, "angle_from_the_leaving_atom": 71}]}, {"point": "the products' complex", "molecules": "YH₉O₆ + YH₆O₄F₂⁻", "free_energy_at_25_C_kJ_per_mol": {"ωB97M-V": -102.4, "PBE0-D3(BJ)": -77.3, "r²SCAN-D4": -102.0, "LC-ωPBE-D3(BJ)": -89.9, "ωB97M-V in C-PCM": -173.6}, "energy_without_thermal_terms_by_ωB97M-V_kJ_per_mol": -201.4, "centre": "Y6", "centre's_charge": 1.39, "centre's_neighbours": [{"atoms": "Y6–O5", "group": "OH(Y), which leaves", "length_ang": 3.94, "bond_order": 0, "charge": -0.86, "hydrogen_bonds_accepted": 2}, {"atoms": "Y6–O7", "group": "OH₂", "length_ang": 2.458, "bond_order": 0.27, "charge": -0.75, "hydrogen_bonds_accepted": 0}, {"atoms": "Y6–O8", "group": "OH", "length_ang": 2.307, "bond_order": 0.41, "charge": -0.87, "hydrogen_bonds_accepted": 2}, {"atoms": "Y6–O9", "group": "OH", "length_ang": 2.191, "bond_order": 0.66, "charge": -0.98, "hydrogen_bonds_accepted": 0}, {"atoms": "Y6–F10", "group": "F", "length_ang": 2.14, "bond_order": 0.57, "charge": -0.67, "hydrogen_bonds_accepted": 0}, {"atoms": "Y6–F11", "group": "F", "length_ang": 2.158, "bond_order": 0.54, "charge": -0.68, "hydrogen_bonds_accepted": 0}, {"atoms": "Y6–O14", "group": "OH₂", "length_ang": 2.451, "bond_order": 0.27, "charge": -0.75, "hydrogen_bonds_accepted": 0}]}], "barrier": {"at_25_C_kJ_per_mol": {"ωB97M-V": 40.1, "PBE0-D3(BJ)": 30.6, "r²SCAN-D4": 31.8, "LC-ωPBE-D3(BJ)": 35.5, "ωB97M-V in C-PCM": 59.5}, "range_over_the_methods_kJ_per_mol": 28.9, "that_range_as_percent_of_ωB97M-V's_barrier": 72, "by_ωB97M-V_it_runs": "from intermediate 2 to saddle 3", "its_parts_by_ωB97M-V_kJ_per_mol": {"energy_in_a_vacuum": 70.1, "the_continuum": -25.6, "zero_point_energy": -4.7, "thermal_enthalpy": -2.5, "minus_T_times_entropy": 2.8}, "the_same_rise_by_the_structures'_B3LYP-D4_kJ_per_mol": 38.4}, "rates": [{"celsius": 25, "barrier_by_ωB97M-V_kJ_per_mol": 40.1, "log10_of_the_rate_per_second_with_1_mol_per_L_of_etchant": {"ωB97M-V": 5.8, "PBE0-D3(BJ)": 7.4, "r²SCAN-D4": 7.2, "LC-ωPBE-D3(BJ)": 6.6, "ωB97M-V in C-PCM": 2.4}}, {"celsius": 80, "barrier_by_ωB97M-V_kJ_per_mol": 40.7, "log10_of_the_rate_per_second_with_1_mol_per_L_of_etchant": {"ωB97M-V": 6.8, "PBE0-D3(BJ)": 8.3, "r²SCAN-D4": 8.1, "LC-ωPBE-D3(BJ)": 7.5, "ωB97M-V in C-PCM": 4.0}}], "another_path": {"mechanism": "binding first: the metal takes a new group, beside its waters or in place of one, and the bond breaks afterwards", "points": ["the reactants' complex", "saddle 1", "intermediate 1", "saddle 2", "intermediate 2", {"point": "saddle 4", "what": "Between the two ends of its descents, H26 moves from O14 to O5 and H28 moves from O7 to O14.", "unstable_mode_per_cm": "834i", "that_mode_mostly_changes": ["O14–H28", "O7–H28"], "free_energy_at_25_C_kJ_per_mol": {"ωB97M-V": -87.4, "PBE0-D3(BJ)": -72.6, "r²SCAN-D4": -100.5, "LC-ωPBE-D3(BJ)": -80.3, "ωB97M-V in C-PCM": -144.8}, "energy_without_thermal_terms_by_ωB97M-V_kJ_per_mol": -187.7, "note": "By ωB97M-V, with the thermal terms, it lies under a neighbouring minimum, and so is no barrier from that side.", "centre": "Y6", "centre's_charge": 1.47, "centre's_neighbours": [{"atoms": "Y6–O5", "group": "OH₂(Y), which leaves", "length_ang": 2.483, "bond_order": 0.23, "charge": -0.7, "hydrogen_bonds_accepted": 0}, {"atoms": "Y6–O7", "group": "OH₂", "length_ang": 2.354, "bond_order": 0.38, "charge": -0.82, "hydrogen_bonds_accepted": 0, "angle_from_the_leaving_atom": 80}, {"atoms": "Y6–O8", "group": "OH", "length_ang": 2.263, "bond_order": 0.47, "charge": -0.86, "hydrogen_bonds_accepted": 2, "angle_from_the_leaving_atom": 85}, {"atoms": "Y6–O9", "group": "OH₂", "length_ang": 2.409, "bond_order": 0.3, "charge": -0.76, "hydrogen_bonds_accepted": 0, "angle_from_the_leaving_atom": 78}, {"atoms": "Y6–F10", "group": "F", "length_ang": 2.118, "bond_order": 0.61, "charge": -0.65, "hydrogen_bonds_accepted": 0, "angle_from_the_leaving_atom": 169}, {"atoms": "Y6–F11", "group": "F", "length_ang": 2.129, "bond_order": 0.58, "charge": -0.66, "hydrogen_bonds_accepted": 0, "angle_from_the_leaving_atom": 89}], "other_changing_bonds": [{"atoms": "O5–H26", "length_ang": 1.064, "bond_order": 0.58}, {"atoms": "O7–H28", "length_ang": 1.175, "bond_order": 0.46}, {"atoms": "O14–H26", "length_ang": 1.443, "bond_order": 0.25}, {"atoms": "O14–H28", "length_ang": 1.258, "bond_order": 0.39}]}, {"point": "intermediate 3", "what": "an intermediate with the bond whole, and a new group other than water on the metal", "molecules": "Y₂H₁₁O₈F₂⁻ + 2 H₂O", "free_energy_at_25_C_kJ_per_mol": {"ωB97M-V": -82.4, "PBE0-D3(BJ)": -72.2, "r²SCAN-D4": -92.1, "LC-ωPBE-D3(BJ)": -72.7, "ωB97M-V in C-PCM": -133.2}, "energy_without_thermal_terms_by_ωB97M-V_kJ_per_mol": -200.9, "centre": "Y6", "centre's_charge": 1.46, "centre's_neighbours": [{"atoms": "Y6–O5", "group": "OH₂(Y), which leaves", "length_ang": 2.552, "bond_order": 0.2, "charge": -0.68, "hydrogen_bonds_accepted": 0}, {"atoms": "Y6–O7", "group": "OH", "length_ang": 2.215, "bond_order": 0.57, "charge": -0.93, "hydrogen_bonds_accepted": 1, "angle_from_the_leaving_atom": 84}, {"atoms": "Y6–O8", "group": "OH₂", "length_ang": 2.401, "bond_order": 0.31, "charge": -0.76, "hydrogen_bonds_accepted": 0, "angle_from_the_leaving_atom": 81}, {"atoms": "Y6–O9", "group": "OH₂", "length_ang": 2.401, "bond_order": 0.3, "charge": -0.76, "hydrogen_bonds_accepted": 0, "angle_from_the_leaving_atom": 83}, {"atoms": "Y6–F10", "group": "F", "length_ang": 2.114, "bond_order": 0.62, "charge": -0.64, "hydrogen_bonds_accepted": 0, "angle_from_the_leaving_atom": 173}, {"atoms": "Y6–F11", "group": "F", "length_ang": 2.129, "bond_order": 0.58, "charge": -0.66, "hydrogen_bonds_accepted": 0, "angle_from_the_leaving_atom": 84}], "imaginary_modes_counted_as_real_per_cm": ["14i"]}, {"point": "saddle 5", "what": "Between the two ends of its descents, Y6–O5 breaks.", "unstable_mode_per_cm": "70i", "that_mode_mostly_changes": ["O5–Y6"], "free_energy_at_25_C_kJ_per_mol": {"ωB97M-V": -84.1, "PBE0-D3(BJ)": -68.0, "r²SCAN-D4": -90.3, "LC-ωPBE-D3(BJ)": -73.4, "ωB97M-V in C-PCM": -151.2}, "energy_without_thermal_terms_by_ωB97M-V_kJ_per_mol": -186.6, "note": "By ωB97M-V, with the thermal terms, it lies under a neighbouring minimum, and so is no barrier from that side.", "centre": "Y6", "centre's_charge": 1.49, "centre's_neighbours": [{"atoms": "Y6–O5", "group": "OH₂(Y), which leaves", "length_ang": 2.976, "bond_order": 0.09, "charge": -0.71, "hydrogen_bonds_accepted": 0}, {"atoms": "Y6–O7", "group": "OH", "length_ang": 2.23, "bond_order": 0.55, "charge": -0.91, "hydrogen_bonds_accepted": 1, "angle_from_the_leaving_atom": 78}, {"atoms": "Y6–O8", "group": "OH₂", "length_ang": 2.397, "bond_order": 0.32, "charge": -0.76, "hydrogen_bonds_accepted": 0, "angle_from_the_leaving_atom": 79}, {"atoms": "Y6–O9", "group": "OH", "length_ang": 2.239, "bond_order": 0.5, "charge": -0.92, "hydrogen_bonds_accepted": 1, "angle_from_the_leaving_atom": 94}, {"atoms": "Y6–F10", "group": "F", "length_ang": 2.101, "bond_order": 0.64, "charge": -0.63, "hydrogen_bonds_accepted": 0, "angle_from_the_leaving_atom": 162}, {"atoms": "Y6–F11", "group": "F", "length_ang": 2.192, "bond_order": 0.47, "charge": -0.66, "hydrogen_bonds_accepted": 1, "angle_from_the_leaving_atom": 58}], "other_imaginary_modes_counted_as_real_per_cm": ["8i"]}, "the products' complex"], "barrier_at_25_C_kJ_per_mol": {"ωB97M-V": 49.4, "PBE0-D3(BJ)": 38.3, "r²SCAN-D4": 41.3, "LC-ωPBE-D3(BJ)": 45.4, "ωB97M-V in C-PCM": 80.9}}, "net_reaction": {"about": "That bond's reaction with the neutral reagent, between separate molecules in the continuum with no explicit water, each at 1 mol/L but for water, which is pure. The form of [OH][Y]([OH])(<-[OH2])[O][Y]([OH])([OH])<-[OH2] that is used has OH(Y) and OH(Y)(Y) in place of the named form's O(Y)(Y) and OH₂(Y), since none was found that is clearly lower by ωB97M-V. Against eight measured equilibria, ωB97M-V's net reactions are 28 kJ/mol (109%) too favourable for the four in which HF replaces a borate's OH, and 6 (47%) off on average for the rest. Against the NBS tables (Wagman et al., J. Phys. Chem. Ref. Data 11, Suppl. 2, 1982), ωB97M-V in SMD hydrates a lone HF 14 kJ/mol (43%) too weakly, and a water 4 kJ/mol (16%) too strongly, which by itself makes the side with HF too high.", "smiles": "F + [OH][Y]([OH])(<-[OH2])[O][Y]([OH])([OH])<-[OH2] >> [OH][Y]([OH])(<-[OH2])[F] + [OH][Y]([OH])([OH])<-[OH2]", "free_energy_at_25_C_kJ_per_mol": {"ωB97M-V": -29.6, "PBE0-D3(BJ)": -22.9, "r²SCAN-D4": -26.9, "LC-ωPBE-D3(BJ)": -28.8, "CCSD(T)": -27.9, "ωB97M-V in C-PCM": -15.6}, "energy_without_thermal_terms_by_ωB97M-V_kJ_per_mol": -16.9}, "other_saddles_or_held_points": {"about": "These are the structures' own B3LYP-D4 energies, with no thermal terms, above the reactants' complex. None is on the paths above.", "list": [{"between": ["the products' complex", "an intermediate with the bond whole, and a new group other than water on the metal"], "is_a_saddle": true, "energy_kJ_per_mol": 12.4, "changing_bonds_ang": ["O–Y 2.98"]}, {"between": ["the products' complex", "intermediate 1"], "is_a_saddle": true, "energy_kJ_per_mol": 19.2, "changing_bonds_ang": ["O–Y 3.49"]}, {"between": ["intermediate 1", "an intermediate with the bond whole, and a new group other than water on the metal"], "is_a_saddle": true, "energy_kJ_per_mol": 32.1, "changing_bonds_ang": ["O–H 1.16", "O–H 1.27"]}]}, "starts_in_the_search": 9710, "series": ["M(OH)₂(H₂O)–OM(OH)₂(H₂O), in which what changes is the element M", "Y(OH)₂(H₂O)–OY(OH)₂(H₂O) with each etchant"], "structures_ang": {"the separate cluster": ["O 2.462 2.330 1.285", "Y 1.406 0.470 1.296", "O 2.403 -1.088 2.382", "O -0.642 0.693 2.077", "O 0.980 -0.240 -0.800", "Y -1.080 -0.512 -1.600", "O -1.293 -2.399 -2.552", "O -2.215 -0.353 0.407", "O -1.577 1.175 -2.803", "H 3.329 2.577 1.630", "H 3.303 -1.110 2.731", "H -1.615 0.081 1.150", "H -0.979 1.528 2.429", "H -1.569 -2.657 -3.440", "H -2.640 -1.133 0.794", "H 1.728 -0.575 -1.316", "H -2.001 1.212 -3.670"], "the reactants' complex": ["O -1.633 -1.452 3.629", "Y -1.289 -0.988 1.562", "O -2.671 -1.165 -0.140", "O -0.463 -3.061 0.746", "O 0.683 -0.236 0.904", "Y 1.060 -0.079 -1.389", "O -1.238 0.380 -1.721", "O 1.770 0.173 -3.382", "O 3.255 0.310 -0.468", "F 2.494 1.916 1.318", "F -1.563 2.602 -0.376", "O 0.992 2.300 -0.791", "O 0.720 -2.270 -1.352", "O -2.024 1.267 1.715", "H -2.427 -1.704 4.116", "H -3.582 -0.846 -0.096", "H 0.176 -3.525 1.308", "H 1.181 0.487 1.330", "H -1.835 -0.254 -1.205", "H 2.211 0.340 -4.220", "H 3.091 0.971 0.289", "H 3.898 0.725 -1.062", "H -1.439 1.265 -1.309", "H 0.049 2.529 -0.568", "H 1.507 2.330 0.061", "H 0.038 -2.824 -0.134", "H 0.624 -2.816 -2.144", "H -1.738 1.783 2.484", "H -1.846 1.843 0.897"], "saddle 1": ["O 3.995 -0.980 1.875", "Y 1.999 -0.766 1.191", "O 0.268 -0.871 2.562", "O 1.474 -2.833 0.500", "O 1.380 -0.030 -0.858", "Y -0.812 -0.004 -1.387", "O -3.179 -0.551 -1.414", "O -0.707 -0.140 -3.491", "O -1.320 0.453 0.926", "F -0.194 2.822 1.142", "F -3.086 1.893 -1.832", "O -0.631 2.382 -1.365", "O -0.629 -2.273 -0.806", "O 1.976 1.603 1.649", "H 4.884 -1.054 2.233", "H -0.049 -1.738 2.850", "H 2.096 -3.342 -0.038", "H 1.878 0.716 -1.222", "H -3.563 -0.787 -0.556", "H -0.785 -0.097 -4.448", "H -0.807 -0.118 1.582", "H -0.995 1.373 1.112", "H -3.390 0.431 -1.564", "H -1.611 2.490 -1.526", "H -0.455 2.674 -0.425", "H -1.387 -2.710 -0.389", "H 0.221 -2.566 -0.280", "H 2.301 1.901 2.511", "H 1.126 2.124 1.468"], "intermediate 1": ["O -3.121 -0.717 1.129", "Y -1.383 0.960 0.570", "O -0.086 0.483 2.565", "O 0.196 2.487 0.156", "O -0.410 -1.005 -0.069", "Y 1.432 -1.064 -1.416", "O 0.977 -3.073 -2.125", "O 0.028 0.277 -2.748", "O 2.213 0.872 -0.170", "F 3.058 -0.682 -2.764", "F 2.334 -0.264 2.232", "O -2.073 1.094 -1.565", "O -2.763 2.230 1.696", "O 2.629 -2.034 0.434", "H 1.461 1.554 -0.088", "H -0.842 0.652 -2.318", "H 0.081 3.071 -0.606", "H -3.174 -1.507 0.568", "H 1.536 -3.640 -2.671", "H 0.420 0.994 -3.268", "H 2.358 0.571 0.762", "H -0.521 -1.773 0.508", "H -0.089 1.154 3.264", "H 0.873 0.184 2.465", "H -2.401 1.931 -1.922", "H -3.559 2.005 2.192", "H -4.036 -0.417 1.243", "H 2.530 -1.428 1.236", "H 2.334 -2.914 0.709"], "saddle 2": ["O -3.145 1.970 1.629", "Y -1.611 0.916 0.478", "O -0.563 0.055 2.476", "O -0.013 2.482 0.615", "O -0.580 -0.991 -0.257", "Y 1.591 -0.918 -0.975", "O 1.412 -3.072 -1.331", "O 0.378 0.432 -2.522", "O 2.099 1.198 0.030", "F 3.067 -0.657 -2.507", "F 1.476 -1.366 2.049", "O -1.791 1.520 -1.681", "O 3.431 -1.407 0.541", "O -3.515 -0.637 0.186", "H 1.265 1.763 0.282", "H -0.501 0.890 -2.237", "H -0.082 3.262 0.048", "H 3.809 -2.292 0.433", "H 2.163 -3.621 -1.591", "H 0.869 1.071 -3.058", "H 2.684 1.208 0.801", "H -0.714 -1.756 0.321", "H -0.377 0.653 3.214", "H 0.275 -0.500 2.331", "H -2.541 1.184 -2.191", "H 2.784 -1.461 1.319", "H -3.985 1.641 1.972", "H -3.468 -1.286 -0.533", "H -4.417 -0.280 0.157"], "intermediate 2": ["O -3.411 1.429 -0.089", "Y -1.525 0.363 -0.137", "O -1.622 0.031 2.319", "O -0.142 2.073 0.323", "O 0.051 -1.241 0.192", "Y 2.262 -1.073 -0.454", "O 2.683 -0.683 1.695", "O 1.221 -0.897 -2.640", "O 2.068 1.330 -0.747", "F 4.234 -0.785 -1.278", "F 2.441 -3.202 -0.597", "O -1.071 0.199 -2.308", "O -2.986 -1.633 -0.157", "O 0.860 1.042 2.654", "H 2.095 1.626 -1.669", "H 0.291 -0.456 -2.566", "H -0.378 3.008 0.260", "H -3.830 -1.576 -0.631", "H 3.575 -0.443 1.983", "H 1.087 -1.732 -3.113", "H 1.199 1.705 -0.357", "H -0.718 0.332 2.616", "H -2.253 0.592 2.794", "H -2.585 -2.470 -0.440", "H -1.300 0.865 -2.969", "H -0.042 -1.735 1.018", "H -4.349 1.391 0.129", "H 0.587 1.541 1.843", "H 1.556 0.398 2.325"], "saddle 3": ["O -3.355 -0.826 0.961", "Y -1.472 0.184 0.548", "O -0.634 0.710 2.527", "O -0.174 2.023 -0.282", "O -0.211 -1.655 0.568", "Y 2.384 -0.758 -1.116", "O 1.210 -2.854 -1.111", "O 0.861 -0.287 -2.705", "O 2.280 1.360 -0.465", "F 4.178 -0.973 -2.193", "F 3.010 -1.348 0.871", "O -1.514 -0.199 -1.812", "O 1.687 -0.566 3.115", "O -2.999 2.117 0.396", "H 2.759 1.629 0.332", "H -0.556 -0.244 -2.217", "H 0.831 1.791 -0.358", "H 2.129 -0.819 2.274", "H 0.725 -3.059 -1.924", "H 1.013 0.514 -3.227", "H -0.431 2.385 -1.142", "H 0.196 -1.855 1.423", "H -0.561 1.630 2.817", "H 0.851 -0.087 2.860", "H -1.979 -0.992 -2.115", "H 0.512 -2.490 -0.429", "H -4.235 -0.431 1.007", "H -2.657 3.015 0.535", "H -3.849 2.085 0.863"], "the products' complex": ["O -3.318 -1.507 1.193", "Y -1.931 0.082 0.921", "O -2.401 1.396 2.594", "O -0.413 1.815 0.121", "O -0.058 -0.908 1.678", "Y 2.810 -0.456 -0.985", "O 1.301 -2.201 -0.138", "O 0.854 0.517 -1.727", "O 4.016 1.289 -1.533", "F 3.050 -1.671 -2.730", "F 4.415 -1.392 0.113", "O -1.409 -0.667 -1.339", "O -3.522 1.384 -0.437", "O 2.126 0.443 1.190", "H 3.689 2.098 -1.947", "H -0.501 -0.276 -1.594", "H 0.144 1.396 -0.624", "H -3.416 1.308 -1.399", "H 0.708 -2.598 -0.793", "H 0.902 1.004 -2.561", "H 0.230 2.061 0.803", "H -0.084 -1.384 2.520", "H -3.110 1.283 3.240", "H -3.552 2.337 -0.258", "H -1.345 -1.625 -1.465", "H 0.703 -1.789 0.568", "H -3.952 -2.229 1.193", "H 1.288 -0.041 1.493", "H 2.773 0.332 1.902"], "saddle 4": ["O -0.866 1.872 -1.651", "Y -1.841 0.724 0.327", "O -2.913 -0.467 1.809", "O -0.185 1.738 1.423", "O -0.137 -1.092 0.534", "Y 1.761 -0.994 -1.065", "O 2.912 -1.602 0.896", "O 0.195 -0.330 -2.558", "O 1.837 1.197 -0.067", "F 3.506 -0.598 -2.199", "F 1.482 -3.060 -1.493", "O -2.193 -0.717 -1.590", "O -3.358 2.279 0.200", "O 1.226 -1.316 2.614", "H 1.059 1.453 0.559", "H -2.381 -1.642 -1.373", "H -0.269 2.691 1.567", "H -4.131 2.360 0.774", "H 3.729 -1.125 1.098", "H 0.337 -0.441 -3.508", "H 2.651 1.388 0.422", "H -0.598 -1.937 0.413", "H 1.315 -0.446 3.029", "H -0.361 1.131 -2.114", "H -1.297 -0.711 -2.066", "H 0.349 -1.163 1.478", "H -0.196 2.519 -1.383", "H 2.173 -1.445 1.797", "H -3.804 -0.264 2.124"], "intermediate 3": ["O -2.511 1.667 -0.440", "Y -1.715 0.065 0.858", "O -3.040 -0.196 2.527", "O 0.003 1.301 1.674", "O 0.210 -1.503 0.915", "Y 1.899 -1.098 -0.955", "O 3.353 -0.868 0.700", "O -0.129 -0.953 -2.233", "O 1.364 1.209 -0.560", "F 3.109 -0.628 -2.624", "F 1.865 -3.219 -1.140", "O -2.156 -1.477 -0.704", "O -0.692 1.763 -2.312", "O 1.731 -0.442 2.768", "H 0.723 1.546 -1.227", "H -0.948 -1.226 -1.687", "H -0.184 2.195 1.995", "H -1.445 1.805 -1.631", "H 4.114 -0.277 0.618", "H -0.317 -0.018 -2.471", "H 0.893 1.327 0.329", "H -0.055 -2.436 0.962", "H -3.890 -0.655 2.551", "H -0.863 2.451 -2.971", "H -2.993 -1.396 -1.182", "H 0.743 -1.299 1.744", "H -2.691 2.538 -0.057", "H 2.442 -0.518 2.064", "H 1.180 0.341 2.490"], "saddle 5": ["O -3.231 2.142 -0.719", "Y -1.935 0.457 -0.216", "O -3.518 -0.846 0.535", "O -0.101 1.940 -0.653", "O -0.299 -1.127 0.612", "Y 2.350 -1.059 -0.743", "O 2.899 -0.552 1.358", "O 0.866 -1.308 -2.609", "O 2.244 1.126 -1.220", "F 4.152 -1.660 -1.640", "F 1.403 -2.938 -0.131", "O -1.496 -0.470 -2.194", "O -1.402 1.320 2.022", "O 0.854 -0.022 2.805", "H 2.395 1.383 -2.140", "H -0.110 -0.979 -2.462", "H -0.011 2.725 -0.094", "H -0.584 0.915 2.403", "H 3.606 0.096 1.485", "H 1.172 -0.866 -3.415", "H 0.859 1.627 -0.879", "H 0.071 -2.013 0.390", "H -4.462 -0.648 0.588", "H -2.094 1.192 2.689", "H -2.150 -1.035 -2.627", "H 0.063 -0.888 1.499", "H -4.185 2.192 -0.578", "H 0.914 -0.505 3.642", "H 1.728 -0.201 2.290"]}, "run_times": ["search by a learned potential (OrbMol-v2) plus a model of solvation (29 atoms): 1,407 s on 32 vCPUs (AMD EPYC).", "convergence of saddles, with the descents to their ends, by B3LYP-D4 in C-PCM water, in PySCF, 13 runs (29 atoms): 378 to 1,561 s each on 16 vCPUs (AMD EPYC, Intel Xeon).", "relaxation of the lowest candidates by B3LYP-D4 in C-PCM water, in PySCF, 11 runs (29 atoms): 184 to 1,094 s each on 16 vCPUs (AMD EPYC, Intel Xeon).", "search by a learned potential (OrbMol-v2) plus a model of solvation, 7 runs (12 to 29 atoms): 95 to 2,590 s each on 16 vCPUs (AMD EPYC, Intel Xeon).", "vibrations by B3LYP-D4 in C-PCM water, in PySCF, 11 runs (29 atoms): 844 to 1,819 s each on 32 vCPUs (AMD EPYC, Intel Xeon).", "def2-TZVPD single points in PySCF, in four functionals in SMD water, and in ωB97M-V also in C-PCM and a vacuum, 20 runs (29 atoms): 882 to 1,205 s each on 8 vCPUs (AMD EPYC, Intel Xeon).", "relaxation of the lowest candidates by B3LYP-D4 in C-PCM water, in PySCF, 2 runs (17 atoms): 325 to 473 s each on 8 vCPUs (AMD EPYC, Intel Xeon).", "vibrations by B3LYP-D4 in C-PCM water, in PySCF, 2 runs (17 atoms): 395 to 551 s each on 16 vCPUs (AMD EPYC).", "def2-TZVPD single points in PySCF, in four functionals in SMD water, and in ωB97M-V also in C-PCM and a vacuum, 7 runs (2 to 17 atoms): 11 to 575 s each on 4 vCPUs (AMD EPYC, Intel Xeon).", "relaxation of the lowest candidates by B3LYP-D4 in C-PCM water, in PySCF, 7 runs (2 to 12 atoms): 12 to 180 s each on 4 vCPUs (AMD EPYC, Intel Xeon).", "vibrations by B3LYP-D4 in C-PCM water, in PySCF, 6 runs (2 to 12 atoms): 7 to 194 s each on 4 vCPUs (AMD EPYC, Intel Xeon).", "search by a learned potential (OrbMol-v2) plus a model of solvation, 3 runs (2 to 10 atoms): 11 to 288 s each on 4 vCPUs (AMD EPYC)."]}